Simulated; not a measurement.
{"formula": "GeAsSe", "space_group": "Pnna", "property": "a dopant's or impurity's charge states, levels and formation energy", "of": {"defect": "interstitial W"}, "series": ["Guests between the atoms in GeAsSe (Pnna)", "W between the atoms in different crystals"], "results": {"r²SCAN+rVV10": {"method": {"name": "r²SCAN+rVV10 supercell at one k-point, searched from several starting structures in PBEsol, corrected for its size, and set against HSE06's band edges", "program": "VASP 6.6.1 for the supercells and the alignment of the band edges, and our DFT code for the host's permittivities, gap in HSE06 and competing phases, with our own scripts for the search, the relaxations and the size correction", "known_error": "As it's run here, against 10 measured levels of interstitials (all in Si or Ge), this method was 0.08 eV off on average, or 7% of the gap (18% at worst), where guessing mid-gap is 27% off. Any that it didn't find in the gap (2) count as at its edge. That passed our mark. As it's run here, against 33 measured levels of 4d and 5d metals on a site (21 in Si or Ge), this method was 0.18 eV off on average, or 14% of the gap (35% at worst), and mostly too high, where guessing mid-gap is 26% off. Any that it didn't find in the gap (5) count as at its edge. That passed our mark. The tests of the method as it's run here weren't blind: the calculation, and our rules for which values count, were refined after results on those cases had been seen, though nothing was fitted to them. Formation energies were checked only for 8 interstitial 3d metals in Si, and were 0.43 eV (16%) from measured ones on average, and mostly too low.", "formation_energies": "They are VASP's, and aren't shifted to our DFT code's, since no repeat in that code gave one. Only one of the host's elements is set by our DFT code's formation energy of the host. VASP's PAW files here are lighter, and on 247 binary compounds such files' formation energies differed from our DFT code's by 2% on average, but by up to 0.6 eV an ion in oxides."}, "values": {"stable_charges": null, "transition_levels": null, "formation_energy_with_fermi_level_at_valence_band_top_eV": null, "formation_energy_with_fermi_level_in_mid_gap_eV": null}}, "HSE06": {"method": {"name": "HSE06 supercell at one k-point, with the atoms relaxed from where r²SCAN+rVV10 left them after a search in PBEsol, and corrected for its size", "program": "Our DFT code, after the semilocal runs in VASP 6.6.1, with our own scripts for the search, the relaxations and the size correction", "known_error": "As it's run here, against 9 measured levels of interstitials (all in Si or Ge), this method was 0.13 eV off on average, or 12% of the gap (28% at worst), where guessing mid-gap is 26% off. Any that it didn't find in the gap (2) count as at its edge. That missed our pass mark, since it lacked over a fifth of the levels. It gave no value for 1 more. As it's run here, against 33 measured levels of 4d and 5d metals on a site (21 in Si or Ge), this method was 0.12 eV off on average, or 10% of the gap (32% at worst), and mostly too high, where guessing mid-gap is 26% off. Any that it didn't find in the gap (6) count as at its edge. That passed our mark. The tests of the method as it's run here weren't blind: the calculation, and our rules for which values count, were refined after results on those cases had been seen, though nothing was fitted to them."}, "values": {"stable_charges": null, "transition_levels": null}}, "DD-RSH-CAM": {"method": {"name": "DD-RSH-CAM supercell at one k-point, with the atoms relaxed from where r²SCAN+rVV10 left them after a search in PBEsol, and corrected for its size", "program": "Our DFT code, after the semilocal runs in VASP 6.6.1, with our own scripts for the search, the relaxations and the size correction", "known_error": "As it's run here, against 9 measured levels of interstitials (all in Si or Ge), this method was 0.23 eV off on average, or 20% of the gap (54% at worst), and mostly too high, where guessing mid-gap is 26% off. Any that it didn't find in the gap (2) count as at its edge. That missed our pass mark, since it lacked over a fifth of the levels. It gave no value for 1 more. As it's run here, against 31 measured levels of 4d and 5d metals on a site (21 in Si or Ge), this method was 0.17 eV off on average, or 13% of the gap (32% at worst), and mostly too high, where guessing mid-gap is 25% off. Any that it didn't find in the gap (6) count as at its edge. That passed our mark. It gave no value for 2 more. The tests of the method as it's run here weren't blind: the calculation, and our rules for which values count, were refined after results on those cases had been seen, though nothing was fitted to them."}, "values": {"stable_charges": null, "transition_levels": null}}}, "explaining_quantities": {"about": "These are for the first supercell, and the charges that came out stable, except those whose energy is only an estimate. Each functional relaxes from the last one's structure, and stops once it's predicted to gain under 8 meV more (16 in r²SCAN, after its first step), so distances may be a few hundredths of an Å off its own minimum, or still the last one's. One k-point can split bonds that should be equal, by as much as 6% for a soft centre in a narrow gap, and so a splitting of that size doesn't show a real distortion. A guest's move off its site may be false too. Orbitals are Kohn–Sham ones at the supercell's one k-point, which misses the band edges, and count from that functional's own valence-band top with no correction for the cell's charge, so they aren't transition levels. The nearest atoms needn't all be bonded.", "host_band_edges_on_r²SCAN+rVV10's_structure_with_the_mean_potentials_aligned": {"r²SCAN+rVV10": {"valence_band_top_eV": 0.0, "conduction_band_bottom_eV": 1.8}, "HSE06": {"valence_band_top_eV": -0.23, "conduction_band_bottom_eV": 2.04}}, "r²SCAN+rVV10": {"moments_and_shares": "within VASP's atomic spheres", "by_charge": {"+4": {"is_settled": false, "nearest_atoms_Å": {"Se": [2.41, 2.42, 2.47, 2.48]}, "largest_move_of_a_host_atom_Å": 0.37, "the_cell's_moment_μB": 2, "moment_on_the_guest_μB": 1.56, "highest_filled_orbital": {"eV": -0.07, "percent_on_the_guest": 15}, "lowest_empty_orbital": {"eV": 0.97, "percent_on_the_guest": 57}}, "+2": {"is_settled": false, "nearest_atoms_Å": {"As": [2.35, 2.5, 2.66, 2.68, 2.94], "Ge": [2.5], "Se": [2.74]}, "largest_move_of_a_host_atom_Å": 1.17, "the_cell's_moment_μB": 0, "highest_filled_orbital": {"eV": 0.28, "percent_on_the_guest": 27}, "lowest_empty_orbital": {"eV": 1.14, "percent_on_the_guest": 43}}, "+1": {"is_settled": false, "nearest_atoms_Å": {"As": [2.38, 2.56, 2.62, 2.67, 2.87], "Ge": [2.49], "Se": [2.74]}, "largest_move_of_a_host_atom_Å": 1.17, "the_cell's_moment_μB": 1, "moment_on_the_guest_μB": 0.5, "highest_filled_orbital": {"eV": 0.86, "percent_on_the_guest": 40}, "lowest_empty_orbital": {"eV": 1.32, "percent_on_the_guest": 35}}, "0": {"is_settled": false, "nearest_atoms_Å": {"Ge": [2.46, 2.55], "Se": [2.53, 2.65, 2.75, 2.78], "As": [2.6]}, "largest_move_of_a_host_atom_Å": 0.94, "the_cell's_moment_μB": 2, "moment_on_the_guest_μB": 1.48, "highest_filled_orbital": {"eV": 0.67, "percent_on_the_guest": 48}, "lowest_empty_orbital": {"eV": 1.54, "percent_on_the_guest": 44}}, "-1": {"is_settled": false, "nearest_atoms_Å": {"Se": [2.27], "Ge": [2.5, 2.57, 2.58, 2.74], "As": [2.57]}, "largest_move_of_a_host_atom_Å": 1.07, "the_cell's_moment_μB": 1, "moment_on_the_guest_μB": 0.42, "highest_filled_orbital": {"eV": 0.77, "percent_on_the_guest": 31}, "lowest_empty_orbital": {"eV": 1.31, "percent_on_the_guest": 40}}, "-2": {"is_settled": false, "nearest_atoms_Å": {"Se": [2.29], "Ge": [2.52, 2.52, 2.56, 2.57], "As": [2.6]}, "largest_move_of_a_host_atom_Å": 1.04, "the_cell's_moment_μB": 0, "highest_filled_orbital": {"eV": 0.87, "percent_on_the_guest": 20}, "lowest_empty_orbital": {"eV": 1.82, "percent_on_the_guest": 28}}, "-3": {"is_settled": false, "nearest_atoms_Å": {"Se": [2.33], "Ge": [2.48, 2.54, 2.55, 2.58], "As": [2.57]}, "largest_move_of_a_host_atom_Å": 1.1, "the_cell's_moment_μB": 1, "moment_on_the_guest_μB": 0.36, "highest_filled_orbital": {"eV": 1.39, "percent_on_the_guest": 33}, "lowest_empty_orbital": {"eV": 1.73, "percent_on_the_guest": 28}}}}, "HSE06": {"moments_and_shares": "Hirshfeld's and Voronoi's, in our DFT code", "by_charge": {"+4": {"is_settled": false, "nearest_atoms_Å": {"Se": [2.41, 2.41, 2.46, 2.46]}, "largest_move_of_a_host_atom_Å": 0.35, "the_cell's_moment_μB": 2, "moment_on_the_guest_μB": 1.55, "highest_filled_orbital": {"eV": -0.11, "percent_on_the_guest": 5}, "lowest_empty_orbital": {"eV": 1.47, "percent_on_the_guest": 40}}, "+2": {"is_settled": false, "nearest_atoms_Å": {"As": [2.35, 2.5, 2.65, 2.67], "Ge": [2.49], "Se": [2.7]}, "largest_move_of_a_host_atom_Å": 1.16, "the_cell's_moment_μB": 0, "highest_filled_orbital": {"eV": 0.36, "percent_on_the_guest": 15}, "lowest_empty_orbital": {"eV": 1.58, "percent_on_the_guest": 28}}, "+1": {"is_settled": false, "nearest_atoms_Å": {"As": [2.38, 2.54, 2.63, 2.67, 2.87], "Ge": [2.49], "Se": [2.75]}, "largest_move_of_a_host_atom_Å": 1.17, "the_cell's_moment_μB": 1, "moment_on_the_guest_μB": 0.53, "highest_filled_orbital": {"eV": 0.94, "percent_on_the_guest": 27}, "lowest_empty_orbital": {"eV": 1.82, "percent_on_the_guest": 22}}, "0": {"is_settled": false, "nearest_atoms_Å": {"Ge": [2.46, 2.55], "Se": [2.54, 2.63, 2.73, 2.75], "As": [2.63]}, "the_cell's_moment_μB": 2, "moment_on_the_guest_μB": 1.48, "highest_filled_orbital": {"eV": 0.66, "percent_on_the_guest": 9}, "lowest_empty_orbital": {"eV": 2.06, "percent_on_the_guest": 27}}, "-1": {"is_settled": false, "nearest_atoms_Å": {"Se": [2.24], "Ge": [2.5, 2.58, 2.59, 2.77], "As": [2.56]}, "largest_move_of_a_host_atom_Å": 1.08, "the_cell's_moment_μB": 1, "moment_on_the_guest_μB": 0.46, "highest_filled_orbital": {"eV": 0.89, "percent_on_the_guest": 20}, "lowest_empty_orbital": {"eV": 1.85, "percent_on_the_guest": 25}}, "-2": {"is_settled": false, "nearest_atoms_Å": {"Se": [2.26], "Ge": [2.52, 2.52, 2.57, 2.57], "As": [2.59]}, "largest_move_of_a_host_atom_Å": 1.04, "the_cell's_moment_μB": 0, "highest_filled_orbital": {"eV": 1.03, "percent_on_the_guest": 11}, "lowest_empty_orbital": {"eV": 2.34, "percent_on_the_guest": 15}}}}, "DD-RSH-CAM": {"moments_and_shares": "Hirshfeld's and Voronoi's, in our DFT code", "by_charge": {"+4": {"is_settled": false, "nearest_atoms_Å": {"Se": [2.42, 2.42, 2.46, 2.47]}, "largest_move_of_a_host_atom_Å": 0.35, "the_cell's_moment_μB": 2, "moment_on_the_guest_μB": 1.62, "highest_filled_orbital": {"eV": -0.13, "percent_on_the_guest": 2}, "lowest_empty_orbital": {"eV": 1.67, "percent_on_the_guest": 41}}, "+2": {"is_settled": false, "nearest_atoms_Å": {"As": [2.36, 2.5, 2.66, 2.67, 2.94], "Ge": [2.49], "Se": [2.7]}, "largest_move_of_a_host_atom_Å": 1.16, "the_cell's_moment_μB": 0, "highest_filled_orbital": {"eV": 0.34, "percent_on_the_guest": 15}, "lowest_empty_orbital": {"eV": 1.74, "percent_on_the_guest": 28}}, "+1": {"is_settled": false, "nearest_atoms_Å": {"As": [2.38, 2.54, 2.63, 2.67, 2.86], "Ge": [2.5], "Se": [2.75]}, "largest_move_of_a_host_atom_Å": 1.17, "the_cell's_moment_μB": 1, "moment_on_the_guest_μB": 0.59, "highest_filled_orbital": {"eV": 0.88, "percent_on_the_guest": 26}, "lowest_empty_orbital": {"eV": 2.0, "percent_on_the_guest": 21}}, "0": {"is_settled": false, "nearest_atoms_Å": {"Ge": [2.47, 2.55], "Se": [2.55, 2.63, 2.73, 2.74], "As": [2.64]}, "the_cell's_moment_μB": 2, "moment_on_the_guest_μB": 1.56, "highest_filled_orbital": {"eV": 0.67, "percent_on_the_guest": 9}, "lowest_empty_orbital": {"percent_on_the_guest": 25}}, "-1": {"is_settled": false, "nearest_atoms_Å": {"Se": [2.24], "Ge": [2.51, 2.58, 2.59, 2.78], "As": [2.56]}, "largest_move_of_a_host_atom_Å": 1.07, "the_cell's_moment_μB": 1, "moment_on_the_guest_μB": 0.51, "highest_filled_orbital": {"eV": 0.86, "percent_on_the_guest": 19}, "lowest_empty_orbital": {"eV": 2.01, "percent_on_the_guest": 25}}, "-2": {"is_settled": false, "nearest_atoms_Å": {"Se": [2.26], "Ge": [2.52, 2.53, 2.57, 2.57], "As": [2.59]}, "largest_move_of_a_host_atom_Å": 1.04, "the_cell's_moment_μB": 0, "highest_filled_orbital": {"eV": 1.01, "percent_on_the_guest": 11}, "lowest_empty_orbital": {"eV": 2.5, "percent_on_the_guest": 14}}, "-3": {"is_settled": false, "nearest_atoms_Å": {"Se": [2.31], "Ge": [2.47, 2.53, 2.55, 2.57], "As": [2.58]}, "largest_move_of_a_host_atom_Å": 1.1, "the_cell's_moment_μB": 1, "moment_on_the_guest_μB": 0.41, "highest_filled_orbital": {"eV": 1.45, "percent_on_the_guest": 21}, "lowest_empty_orbital": {"eV": 2.37, "percent_on_the_guest": 16}}}}}, "structure": {"host": {"relaxed_in": "r²SCAN+rVV10", "relaxed_by": "our DFT code", "cell": {"a": 5.086, "b": 10.189, "c": 11.909}, "sites": [["Ge", "4c", 0.25, 0, 0.2344], ["Ge", "4d", 0.7054, 0.25, 0.25], ["As", "8e", 0.0785, 0.5855, 0.8689], ["Se", "8e", 0.0714, 0.6565, 0.3899]], "starting_structure": "a measured one from the Crystallography Open Database"}, "defect_in_r²SCAN+rVV10": {"supercell_vectors_Å": [[10.172, 0.0, 0.0], [0.0, 10.189, 0.0], [0.0, 0.0, 11.909]], "the_16_nearest_atoms_from_the_guest_by_charge_Å": {"+4, not settled": [["Se", 0.71, 1.59, -1.66], ["Se", -0.73, -1.59, -1.67], ["Se", -1.59, 1.5, 1.17], ["Se", 1.5, -1.59, 1.16], ["Ge", -0.01, 0.0, -3.37], ["Ge", 2.51, 0.01, 2.72], ["Ge", -2.62, -0.1, 2.71], ["Se", 3.3, 1.51, 1.09], ["Se", -3.39, -1.61, 1.08], ["Ge", -0.13, 2.57, 2.96], ["Ge", 0.01, -2.67, 2.93], ["As", 0.84, 4.17, 1.39], ["As", 0.85, 0.82, 4.35], ["As", -0.97, -0.92, 4.34], ["As", -0.91, -4.31, 1.36], ["Se", 4.1, -1.56, -1.51]], "+2, not settled": [["As", -0.6, -2.26, 0.28], ["As", 2.43, 0.32, 0.49], ["Ge", 0.32, -0.26, 2.47], ["As", -2.6, 0.41, 0.42], ["As", -0.49, 0.52, -2.58], ["Se", -0.35, 2.68, 0.44], ["As", 1.24, -1.19, -2.38], ["Ge", -2.02, 2.04, 2.12], ["Se", -0.64, 1.25, 3.96], ["Se", 2.09, 3.07, -2.19], ["As", 3.99, -1.57, 0.57], ["Se", 1.37, -4.11, 0.59], ["Ge", -2.1, -3.29, 1.96], ["Ge", 3.41, 1.99, 2.03], ["Se", 1.42, -1.83, 3.8], ["Ge", 0.69, 2.23, -3.91]], "+1, not settled": [["As", -0.62, -2.29, 0.25], ["Ge", 0.38, -0.29, 2.44], ["As", 2.49, 0.34, 0.47], ["As", -0.48, 0.5, -2.53], ["As", -2.61, 0.4, 0.41], ["Se", -0.32, 2.68, 0.47], ["As", 1.24, -1.19, -2.3], ["Ge", -1.99, 2.0, 2.13], ["Se", -0.6, 1.19, 3.96], ["Se", 2.12, 3.02, -2.15], ["As", 3.99, -1.58, 0.63], ["Ge", -2.04, -3.24, 2.05], ["Se", 1.4, -4.11, 0.64], ["Ge", 3.43, 1.98, 2.06], ["Se", 1.46, -1.85, 3.82], ["Ge", 0.7, 2.2, -3.87]], "0, not settled": [["Ge", -1.11, 0.61, 2.11], ["Se", 2.47, 0.16, -0.54], ["Ge", 1.13, -1.39, 1.81], ["As", -0.03, 2.59, -0.21], ["Se", -2.65, -0.04, 0.0], ["Se", -0.32, 0.12, -2.73], ["Se", 0.33, -2.76, -0.08], ["As", -0.53, -1.22, 3.67], ["Ge", 1.54, 3.41, 1.46], ["Ge", 3.77, 0.86, 1.34], ["Ge", -3.6, -1.71, 1.39], ["Se", 2.39, 1.83, 3.02], ["Ge", -0.92, -4.19, 1.43], ["Ge", 1.35, 0.98, -4.31], ["As", -1.89, 4.24, -0.03], ["Se", -2.54, 2.05, 3.31]], "-1, not settled": [["Se", 0.6, -1.07, -1.91], ["Ge", 2.4, -0.01, 0.72], ["Ge", -0.09, -2.38, 0.96], ["As", -1.37, 1.93, -1.0], ["Ge", -2.35, -0.27, 1.05], ["Ge", 0.32, 2.64, 0.68], ["Se", 1.04, 1.07, 2.43], ["As", -1.87, -2.07, 2.66], ["Se", -3.85, -0.98, -0.68], ["As", 2.07, 3.37, -0.85], ["Se", -0.9, -3.89, -0.73], ["As", 3.71, 1.53, -0.65], ["As", 1.01, 1.7, -3.81], ["Se", -1.84, -0.78, -3.84], ["As", 3.48, -1.67, 2.18], ["As", 1.79, -3.5, 2.19]], "-2, not settled": [["Se", 0.71, -1.05, -1.9], ["Ge", 0.39, 2.43, 0.56], ["Ge", 2.4, 0.0, 0.77], ["Ge", -0.05, -2.36, 1.0], ["Ge", -2.31, -0.27, 1.08], ["As", -1.57, 1.72, -1.16], ["Se", 1.12, 1.01, 2.55], ["As", -1.82, -2.11, 2.7], ["Se", -0.86, -3.84, -0.73], ["Se", -3.84, -1.04, -0.61], ["As", 2.12, 3.33, -0.88], ["As", 3.76, 1.49, -0.64], ["As", 1.13, 1.6, -3.76], ["Se", -1.76, -0.84, -3.84], ["As", 3.5, -1.7, 2.19], ["Se", -0.61, 3.91, 2.18]], "-3, not settled": [["Se", 0.7, -0.98, -1.99], ["Ge", 0.44, 2.35, 0.64], ["Ge", 2.44, -0.1, 0.7], ["Ge", -2.3, -0.33, 1.04], ["As", -1.61, 1.44, -1.39], ["Ge", 0.0, -2.4, 0.94], ["Se", 1.21, 0.95, 2.52], ["As", -1.79, -2.18, 2.64], ["As", 2.1, 3.27, -0.89], ["Se", -3.82, -1.11, -0.66], ["Se", -0.79, -3.9, -0.8], ["As", 3.76, 1.44, -0.7], ["As", 1.16, 1.38, -3.79], ["Se", -1.75, -1.02, -3.89], ["Se", -0.61, 3.88, 2.16], ["As", 3.55, -1.79, 2.16]]}}}, "notes": {"on all the methods": ["Charges from +6 to −4 were calculated, in a supercell of 48 atoms whose images lie 10.2 Å apart. There, at one mean-value k-point, away from Γ, VASP relaxed 84 defect structures with PBEsol, and then, with r²SCAN+rVV10, the best at each charge that the defect held. A relaxation stops, often at its first step in the second functional, once it is predicted to gain under 4 meV more in the first or 8 meV in the second (16 after its first step), and that gain is counted. One that runs out of steps may have up to 50 meV left. The size correction (after Kumagai and Oba) uses a static permittivity of 7.4 to 12.9 by axis.", "Only its likeliest places were calculated, so a lower one may have been missed.", "A guest that takes a host atom's site, and leaves that atom between the others, can count as this defect too, but the search often misses such forms. The values aren't compared with those of the two as separate defects, which may cost less.", "Only the nearest neighbours are listed, so longer bonds may be left out.", "Every value leaves out spin–orbit coupling, which in r²SCAN+rVV10 narrows the host's gap by 0.02 eV (1%). It is strong in the 5d shell of W, so any level or spin that involves that shell is less sure.", "The host was relaxed with its symmetry kept. On a coarser k-mesh that both codes took, VASP's gap with the supercell's PAW files differs from our DFT code's in HSE06 by −0.019 eV (−0.8%), and in DD-RSH-CAM by −0.036 eV (−1.5%).", "DD-RSH-CAM's share of exact exchange comes from the electronic permittivity in r²SCAN, and wasn't made self-consistent. Fitted to the screening in the random-phase approximation on r²SCAN's bands, its inverse range is 1.19 Å⁻¹.", "The search can miss a lower structure. In the quickest 59 settled defects of a random sample, twelve further random starting structures at each charge that they held lowered the least energy at some Fermi level by over 0.1 eV in 8, in r²SCAN's first supercell, and by up to 1.3 eV (26% of that gap). This record's search had no such random structures.", "To scale any error here, 0.1 eV is 4.4% of this crystal's gap in HSE06. The tests and other runs of ours that the methods' notes cite mostly used earlier builds of the programs."], "on r²SCAN+rVV10": ["The band edges are HSE06's, by our DFT code, 2.3 eV apart, with the top placed by VASP. Aligned by the mean electrostatic potential, HSE06's valence-band top lies 0.23 eV below r²SCAN+rVV10's, and its conduction-band bottom 0.24 eV above r²SCAN+rVV10's, whose gap is 1.80 eV with the supercell's settings. Unless it is said below, a deep level stays put while those edges move, so its depth changes by that edge's shift.", "The defect's levels aren't settled, since at a charge of +6, +4, +3 and −4 a rearrangement reached the far half of the cell. Started from the same rearrangement, the perfect supercell gains nothing that matters in PBEsol, so the rearrangement is the defect's own, and reaches too far for this cell.", "The study goes on without counting those runs of the defect, so none of the numbers below is settled. As the Fermi level rises through the gap, the defect's charge goes from +4 to +2, then +1, then 0, then −1, then −2, then −3. (+4/+2) lies 0.17 eV above the valence-band top and 2.10 eV below the conduction-band bottom.", "At a charge of +4, with two unpaired electrons and 81% of the atoms' spin on one W, it has 4 Se at 2.41 to 2.48 Å. At a charge of +2, it has 4 As at 2.35 to 2.68 Å, 1 Ge at 2.50 Å and 1 Se at 2.74 Å, and one As atom has moved 1.2 Å off its site. At a charge of +1, with one unpaired electron and 64% of the atoms' spin on one W, it has 5 As at 2.38 to 2.87 Å, 1 Ge at 2.49 Å and 1 Se at 2.74 Å, and one As atom has moved 1.2 Å off its site. At a charge of 0, with two unpaired electrons and 82% of the atoms' spin on one W, it has 2 Ge at 2.46 to 2.55 Å, 4 Se at 2.53 to 2.78 Å and 1 As at 2.60 Å, and one As atom has moved 0.9 Å away from it. At a charge of −1, with one unpaired electron and 58% of the atoms' spin on one W, it has 1 Se at 2.27 Å, 4 Ge at 2.50 to 2.74 Å and 1 As at 2.57 Å, and one Se atom has moved 1.1 Å off its site.", "At a charge of −1 the defect can capture a hole from the valence-band top, which frees 1.15 eV. Its luminescence isn't settled, since its levels aren't, so these numbers are only for information. The atoms then rearrange, by 27.1 amu^½ Å in mass-weighted distance, and give 0.47 eV to phonons, so the emission peaks at 0.68 eV. Of that relaxation, 0.03 eV is the correction for the cell's size, mostly for the ions' polarisation beyond it. The motion and its forces are only those within the cell. An atom moves by 1.5 Å or more, even to the nearest copy of the final structure. By the forces that set off that motion, the phonons' mean energy is 10 meV, and so the Huang–Rhys factor is 47. That makes the band 0.16 eV wide at half its height in the cold, and 0.37 eV at 300 K. The two states' parabolas cross 0.25 eV up, which is the classical barrier to capture without light. Any error in HSE06's gap passes into these energies.", "At a charge of +6, +5, +4, +3, +2, 0, −2 and −4 at least one starting structure didn't settle, or moved atoms too far out for this cell, and is left out. Where W has a partly filled d or f shell, its levels are less sure, since r²SCAN misplaces such a shell. That near the valence-band top, and at so high a charge, (+4/+2) may not lie in the gap at all, given the error of the correction for the cell's size. That near the conduction-band bottom, and at so high a charge, (−2/−3) may not lie in the gap at all, given the error of the correction for the cell's size.", "These further numbers aren't settled. States at a charge of +6, +4, +3 and −4 aren't counted, since a rearrangement reached the far half of the cell. If they are counted, then by r²SCAN+rVV10's own states, at +6, +5, +4, +3, +2, +1, 0, −1, −2, −3 and −4, (+3/+2) lies 0.54 eV above the valence-band top, the uncounted state at a charge of +6 misses being stable by 1.04 eV, the uncounted state at a charge of +4 misses being stable by 0.95 eV and the uncounted state at a charge of −4 misses being stable by 0.23 eV.", "The chemical potentials rest on energies at 0 K in r²SCAN+rVV10, by our DFT code, of the elements, the host and any competing phases, each relaxed within its symmetry and searched for lower magnetic states in small cells. Those phases were picked from lists of known and predicted crystals by earlier calculations and learned potentials' estimates, so one may have been missed. Unmeasured cells that seem to be only the host with a little of the guest weren't counted."], "on HSE06": ["The defect's levels aren't settled, since at a charge of +6, +4, +3 and −4 a rearrangement reached the far half of the cell. Started from the same rearrangement, the perfect supercell gains nothing that matters in PBEsol, so the rearrangement is the defect's own, and reaches too far for this cell. The study goes on without counting those runs of the defect, so none of the numbers below is settled.", "Our DFT code then relaxed the perfect cell and 17 of the defect's structures in HSE06, on the same lattice but without dispersion forces. The perfect cell's atoms moved by up to 0.03 Å, which gained 0.04 eV, and the defect's structures were given the same moves beforehand. The valence-band top and the gap of 2.29 eV are HSE06's by our DFT code for the crystal's own cell, whose atoms were relaxed likewise, but on a k-mesh and with its symmetry kept. That widened the gap by 0.02 eV.", "At each structure's end our DFT code searched for a lower electronic state, with the net spin free. The atoms were held in that search, so it can miss a state that is lower only once they have moved. For the states that count it found none more than 0.03 eV lower.", "As the Fermi level rises through the gap, the defect's charge goes from +4 to +2, then +1, then 0, then −1, then −2. (+4/+2) lies 0.20 eV above the valence-band top and 2.09 eV below the conduction-band bottom.", "At a charge of +4, with two unpaired electrons and 76% of the atoms' spin on one W, it has 4 Se at 2.41 to 2.46 Å. At a charge of +2, it has 4 As at 2.35 to 2.67 Å, 1 Ge at 2.49 Å and 1 Se at 2.70 Å, and one As atom has moved 1.2 Å off its site. At a charge of +1, with one unpaired electron and 53% of the atoms' spin on one W, it has 5 As at 2.38 to 2.87 Å, 1 Ge at 2.49 Å and 1 Se at 2.75 Å, and one As atom has moved 1.2 Å off its site. At a charge of 0, with two unpaired electrons and 73% of the atoms' spin on one W, it has 2 Ge at 2.46 to 2.55 Å, 4 Se at 2.54 to 2.75 Å and 1 As at 2.63 Å, and one As atom has moved 0.9 Å away from it. At a charge of −1, with one unpaired electron and 46% of the atoms' spin on one W, it has 1 Se at 2.24 Å, 3 Ge at 2.50 to 2.59 Å and 1 As at 2.56 Å, and one Se atom has moved 1.1 Å off its site.", "The defect's own relaxation in HSE06 gained 0.06 eV at +6, 0.03 eV at +5, 0.02 eV at +4, 0.03 eV at +3, 0.02 eV at +2, 0.03 eV at +1, 0.03 eV at 0, 0.03 eV at −1, 0.03 eV at −2, 0.03 eV at −3 and 0.04 eV at −4.", "At a charge of +1 the defect can capture an electron from the conduction-band bottom, which frees 1.24 eV. Its luminescence isn't settled, since its levels aren't, so these numbers are only for information. The atoms then rearrange, by 53.5 amu^½ Å in mass-weighted distance, and give 0.60 eV to phonons, so the emission peaks at 0.64 eV. Of that relaxation, 0.03 eV is the correction for the cell's size, mostly for the ions' polarisation beyond it. The motion and its forces are only those within the cell. An atom moves by 1.5 Å or more, even to the nearest copy of the final structure. By the forces that set off that motion, the phonons' mean energy is 9 meV, and so the Huang–Rhys factor is 64. That makes the band 0.18 eV wide at half its height in the cold, and 0.42 eV at 300 K. The two states' parabolas cross 0.17 eV up, which is the classical barrier to capture without light. Any error in HSE06's gap passes into these energies. The two charges' structures weren't found in matching places and orientations, and copies that are alike in the crystal can differ in energy in this supercell at its one k-point. So the final state was relaxed again from its copy nearest the initial structure, and ended 0.09 eV higher. The relaxation above is to the state as first found, and is unsure by at least that difference, which is 15% of it.", "At a charge of +6, +5, +4, +3, +2, 0, −2 and −4 at least one starting structure didn't settle, or moved atoms too far out for this cell, and is left out. Where W has a partly filled d or f shell, its levels are less sure, since its starting structures and spins come from semilocal functionals, and a hybrid too can misplace such a shell. That near the valence-band top, and at so high a charge, (+4/+2) may not lie in the gap at all, given the error of the correction for the cell's size.", "These further numbers aren't settled. States at a charge of +6, +4, +3 and −4 aren't counted, since a rearrangement reached the far half of the cell before the hybrid's own relaxation. If they are counted, then by HSE06's own states, at +6, +5, +4, +3, +2, +1, 0, −1, −2, −3 and −4, (+3/+2) lies 0.89 eV above the valence-band top, the uncounted state at a charge of +6 misses being stable by 1.40 eV, the uncounted state at a charge of +4 misses being stable by 1.13 eV and the uncounted state at a charge of −4 misses being stable by 0.33 eV."], "on DD-RSH-CAM": ["The defect's levels aren't settled, since at a charge of +6, +4, +3 and −4 a rearrangement reached the far half of the cell. Started from the same rearrangement, the perfect supercell gains nothing that matters in PBEsol, so the rearrangement is the defect's own, and reaches too far for this cell. The study goes on without counting those runs of the defect, so none of the numbers below is settled.", "Our DFT code then relaxed the perfect cell and 17 of the defect's structures in DD-RSH-CAM, on the same lattice but without dispersion forces. The perfect cell's atoms moved by up to 0.02 Å, which gained 0.03 eV, and the defect's structures were given the same moves beforehand. The valence-band top and the gap of 2.46 eV are DD-RSH-CAM's by our DFT code for the crystal's own cell, whose atoms were relaxed likewise, but on a k-mesh and with its symmetry kept. That widened the gap by 0.01 eV. DD-RSH-CAM's share of exact exchange falls from 100% at short range to 12% at long range, which is the inverse of the crystal's electronic permittivity, and is half way between at 0.4 Å.", "At each structure's end our DFT code searched for a lower electronic state, with the net spin free. The atoms were held in that search, so it can miss a state that is lower only once they have moved. For the states that count it found none more than 0.03 eV lower.", "That puts (+4/+2) 2.10 eV, (+2/+1) 1.34 eV, (+1/0) 1.17 eV, (0/−1) 1.11 eV, (−1/−2) 0.64 eV and (−2/−3) 0.02 eV below HSE06's conduction-band bottom.", "At a charge of +4, with two unpaired electrons and 79% of the atoms' spin on one W, it has 4 Se at 2.42 to 2.47 Å. At a charge of +2, it has 4 As at 2.36 to 2.67 Å, 1 Ge at 2.49 Å and 1 Se at 2.70 Å, and one As atom has moved 1.2 Å off its site. At a charge of +1, with one unpaired electron and 58% of the atoms' spin on one W, it has 5 As at 2.38 to 2.86 Å, 1 Ge at 2.50 Å and 1 Se at 2.75 Å, and one As atom has moved 1.2 Å off its site. At a charge of 0, with two unpaired electrons and 76% of the atoms' spin on one W, it has 2 Ge at 2.47 to 2.55 Å, 4 Se at 2.55 to 2.74 Å and 1 As at 2.64 Å, and one As atom has moved 0.9 Å away from it. At a charge of −1, with one unpaired electron and 50% of the atoms' spin on one W, it has 1 Se at 2.24 Å, 3 Ge at 2.51 to 2.59 Å and 1 As at 2.56 Å, and one Se atom has moved 1.1 Å off its site.", "The defect's own relaxation in DD-RSH-CAM gained 0.05 eV at +6, 0.03 eV at +5, 0.02 eV at +4, 0.03 eV at +3, 0.02 eV at +2, 0.03 eV at +1, 0.03 eV at 0, 0.03 eV at −1, 0.03 eV at −2, 0.02 eV at −3 and 0.04 eV at −4.", "At a charge of +1 the defect can capture an electron from the conduction-band bottom, which frees 1.38 eV. Its luminescence isn't settled, since its levels aren't, so these numbers are only for information. The atoms then rearrange, by 53.6 amu^½ Å in mass-weighted distance, and give 0.62 eV to phonons, so the emission peaks at 0.75 eV. Of that relaxation, 0.03 eV is the correction for the cell's size, mostly for the ions' polarisation beyond it. The motion and its forces are only those within the cell. An atom moves by 1.5 Å or more, even to the nearest copy of the final structure. By the forces that set off that motion, the phonons' mean energy is 9 meV, and so the Huang–Rhys factor is 67. That makes the band 0.18 eV wide at half its height in the cold, and 0.42 eV at 300 K. The two states' parabolas cross 0.23 eV up, which is the classical barrier to capture without light. Any error in DD-RSH-CAM's gap passes into these energies. The two charges' structures weren't found in matching places and orientations, and copies that are alike in the crystal can differ in energy in this supercell at its one k-point. So the final state was relaxed again from its copy nearest the initial structure, and ended 0.10 eV higher. The relaxation above is to the state as first found, and is unsure by at least that difference, which is 16% of it.", "At a charge of +6, +5, +4, +3, +2, 0, −2 and −4 at least one starting structure didn't settle, or moved atoms too far out for this cell, and is left out. Where W has a partly filled d or f shell, its levels are less sure, since its starting structures and spins come from semilocal functionals, and a hybrid too can misplace such a shell. That near the conduction-band bottom, and at so high a charge, (−2/−3) may not lie in the gap at all, given the error of the correction for the cell's size.", "These further numbers aren't settled. States at a charge of +6, +4, +3 and −4 aren't counted, since a rearrangement reached the far half of the cell before the hybrid's own relaxation. If they are counted, then by DD-RSH-CAM's own states, at +6, +5, +4, +3, +2, +1, 0, −1, −2, −3 and −4, (+3/+1) lies 1.08 eV above the valence-band top, the uncounted state at a charge of +6 misses being stable by 1.42 eV, the uncounted state at a charge of +4 misses being stable by 1.22 eV and the uncounted state at a charge of −4 misses being stable by 0.20 eV."]}, "run_times": ["HSE06 single point, with a search for lower states, in our DFT code, 2 runs (48 to 49 atoms): 196 to 306 s each on 8 vCPUs (AMD EPYC).", "HSE06 relaxation, with a search for lower states, in our DFT code, 19 runs (48 to 49 atoms): 197 to 1,715 s each on 8 vCPUs (AMD EPYC, Intel Xeon).", "HSE06 band edges of the host in our DFT code, 2 runs (24 atoms): 40 to 102 s each on 16 vCPUs (AMD EPYC, Intel Xeon).", "HSE06 relaxation of the host's own cell in our DFT code (24 atoms): 262 s on 8 vCPUs (Intel Xeon).", "DD-RSH-CAM single point, with a search for lower states, in our DFT code, 2 runs (48 to 49 atoms): 390 to 427 s each on 8 vCPUs (Intel Xeon).", "DD-RSH-CAM relaxation, with a search for lower states, in our DFT code, 19 runs (48 to 49 atoms): 309 to 2,615 s each on 8 vCPUs (AMD EPYC, Intel Xeon).", "DD-RSH-CAM band edges of the host in our DFT code, 2 runs (24 atoms): 138 to 154 s each on 16 vCPUs (Intel Xeon).", "DD-RSH-CAM relaxation of the host's own cell in our DFT code (24 atoms): 362 s on 8 vCPUs (Intel Xeon)."]}